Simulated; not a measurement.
{"what": "The passage of one Mo atom through monolayer 1H-WSe₂ with a vacancy of one W and three of its Se neighbours (cut from the upper face).", "series": ["Metals through monolayer 1H-WSe₂ with a vacancy of one W and three of its Se neighbours (cut from the upper face) (the metal changes)", "Mo through openings in monolayer 1H-WSe₂ (the opening changes)"], "method": "Plane-wave PAW DFT in our DFT code, with a smooth cutoff about 450 eV, Gaussian smearing of 0.01 eV, a dipole correction and a search for lower electronic states at each minimum and top. Structures, and every value that names no other method, are from r²SCAN+rVV10 on Γ alone, at its own lattice constant. The values of HSE06+rVV10, rev-vdW-DF2, RPBE are single points at those structures, and not their own minima or saddles. HSE06's rVV10 has our DFT code's own fitted damping. RPBE has no dispersion. Each value under energies includes the change that r²SCAN+rVV10 gave on a Γ-centred 3×3 k-mesh. The periodic cell is neutral, with one guest, and the sheet free-standing, with no substrate, metal film or field. Energies are static, with no zero-point or thermal terms, and with collinear spin and no spin–orbit coupling.", "search": "The learned potential PET-MAD-S 1.6 proposed the structures: it dropped the atom on up to ten spots of each face (or of one, where they're alike) and put it at 16 random places in the sheet, all within 2.5 Å of the defect's middle, and relaxed 1 way through, of which 1 had its minima relaxed in DFT. The minima and tops given here were then relaxed in r²SCAN+rVV10, with every atom free and the cell fixed, the tops by a climbing elastic band. The atom was also dropped into the widest channel, and straight over the potential's best landing, in r²SCAN+rVV10 itself. The path is the lowest over all those hops, which may be joined through copies by symmetry. Hops that looked far lower than the highest weren't climbed. No path was tried on which the atom stays behind in place of one of the sheet's, so a lower route may exist. The landings and the path were chosen on the coarser k-mesh. In choosing the deepest minimum, one more within 0.15 eV of the lowest was also compared on the finer one.", "lab_check": "The barriers are unchecked, as we found no measured one for a metal's passage through a known opening. Against related measurements, mostly on supported sheets or bulk crystals, r²SCAN+rVV10 missed two of our marks. Taking a top under the free atom's energy plus 0.3 eV as passable, it gave 4 of 5 reported outcomes (3 of them inferred with DFT's help), but not the only one that was blocked, Au at bilayer silica. For K on graphene it gave a binding 46% (0.46 eV) stronger, and a height just over 7% lower, than those on graphite, against marks of 25% and 7%. It met our marks on 6 bond lengths in graphene's holes (1.2% off on average; 4 are EXAFS fits of N-doped carbon powders) and on adatoms' sites and magnetism (5 of 6 right, but not Co's site).", "known_errors": "The search can miss a lower path or minimum. A second one, with other random starts and twice the effort, moved 5 of 58 random cases' barriers by over 0.1 eV: one down by 0.4 eV (53%), and four up by 8 to 14%. Another learned potential led DFT to a barrier over 0.1 eV lower in 2 of 27 (by 4 to 5%), and to such a deeper minimum in 1 of 28 (by 7% of its binding). Cells about twice as large moved 10 barriers by 0.05 eV on average (1.5% of their mean, but 45% of the smallest), and their binding energies by up to 7%, though the cases that depend most on the k-mesh weren't among them. In 4 cases VASP, on the same structures, differed by up to 0.02 eV in the barrier (at most 8%) and up to 0.13 eV in the binding energy (29% of that one).", "definitions": "A minimum counts if the guest has pulled none of the sheet's atoms from its place and lies within 3.3 Å of the defect's axis, or else only where no other was found. A landing is the lowest such one that an atom dropped from that side relaxed into, which can lie within the sheet, or at which the proposed paths stopped at over 2.2 Å from the middle on that side, if the way from there has the same top. A barrier is the path's top over that landing, so it leaves out the energy to get away again afterwards. The binding energy is the free atom's and the empty sheet's, less that of the deepest minimum that counts, which needn't lie on the path. A height is over the sheet's middle plane, as that lies about the atom. The solid metal is bcc Mo.", "empty_sheet": {"cell": "W26Se51", "unstrained_lattice_constant_A": 3.299, "faces_are_alike": false, "widest_straight_channel_radius_to_the_nuclei_A": 1.76, "cell_moment_muB": {"r²SCAN+rVV10": 0.0, "HSE06+rVV10": 0.0, "rev-vdW-DF2": 0.0, "RPBE": 0.0}, "highest_filled_and_lowest_empty_level_from_the_upper_vacuum_eV": {"r²SCAN+rVV10": [-5.17, -4.31], "HSE06+rVV10": [-5.39, -4.2]}, "about": "This is the lowest form that was found from starts near the plain cut. One whose atoms have hopped to other sites could be lower.", "largest_move_as_the_opening_relaxed_A": 2.64, "rebuilt": "Its lowest form that was found, which is used here, has moved one Se from a height of -1.7 to 0.9 Å."}, "free_atom_moment_muB": {"r²SCAN+rVV10": 6.0, "HSE06+rVV10": 6.0, "rev-vdW-DF2": 6.0, "RPBE": 6.0}, "outcome": "A trap lies on the path, out of which the atom has to climb about 1.2 eV in r²SCAN+rVV10, more than the barrier from above. In r²SCAN+rVV10 the opening holds the atom 6.0 eV more tightly than the perfect sheet does, so getting away costs more than passing.", "energies": {"barrier_from_above_eV": {"r²SCAN+rVV10": 1.0, "HSE06+rVV10": 1.14, "rev-vdW-DF2": 0.89, "RPBE": 0.87}, "barrier_from_below_eV": {"r²SCAN+rVV10": 0.23, "HSE06+rVV10": 0.29, "rev-vdW-DF2": 0.21, "RPBE": 0.2}, "binding_energy_eV": {"r²SCAN+rVV10": 6.72, "HSE06+rVV10": 6.76, "rev-vdW-DF2": 7.59, "RPBE": 6.61}, "top_over_the_free_atom_eV": {"r²SCAN+rVV10": -5.42, "HSE06+rVV10": -5.43, "rev-vdW-DF2": -6.22, "RPBE": -5.16}, "top_over_the_deepest_minimum_eV": {"r²SCAN+rVV10": 1.3, "HSE06+rVV10": 1.33, "rev-vdW-DF2": 1.37, "RPBE": 1.44}, "deepest_minimum_over_the_solid_metal_eV": {"r²SCAN+rVV10": -0.73}, "top_over_the_solid_metal_eV": {"r²SCAN+rVV10": 0.57}, "deepest_minimum_over_an_adatom_on_the_perfect_sheet_eV": {"r²SCAN+rVV10": -6.0, "HSE06+rVV10": -6.0, "rev-vdW-DF2": -6.77, "RPBE": -6.36}, "top_over_an_adatom_on_the_perfect_sheet_eV": {"r²SCAN+rVV10": -4.7, "HSE06+rVV10": -4.67, "rev-vdW-DF2": -5.39, "RPBE": -4.91}}, "agreement": {"barrier_from_above": "The 4 functionals span 0.27 eV (27% of r²SCAN+rVV10's value), and agree on the sign.", "binding_energy": "The 4 functionals span 0.98 eV (15% of r²SCAN+rVV10's value), and agree on the sign.", "top_over_the_free_atom": "The 4 functionals span 1.06 eV (20% of r²SCAN+rVV10's value), and agree on the sign."}, "landing_from_above": {"height_A": 0.25, "nearest_neighbours_A": {"Se": [2.5, 2.5, 2.54, 2.61], "W": [2.64, 2.64]}, "guest_hirshfeld_moment_muB": 0.0, "guest_bader_charge_e": 0.76, "largest_move_of_a_sheet_atom_A": 0.41, "cell_moment_muB": {"r²SCAN+rVV10": 0.0, "HSE06+rVV10": 0.0, "rev-vdW-DF2": 0.0, "RPBE": 0.0}, "highest_filled_and_lowest_empty_level_from_the_upper_vacuum_eV": {"r²SCAN+rVV10": [-5.11, -4.53], "HSE06+rVV10": [-5.35, -4.39]}}, "landing_from_below": {"height_A": -0.77, "nearest_neighbours_A": {"Se": [2.5, 2.51, 2.57, 2.69], "W": [2.57, 2.74, 3.21]}, "guest_hirshfeld_moment_muB": 0.0, "guest_bader_charge_e": 0.72, "largest_move_of_a_sheet_atom_A": 0.84, "cell_moment_muB": {"r²SCAN+rVV10": 0.0, "HSE06+rVV10": 0.0, "rev-vdW-DF2": 0.0, "RPBE": 0.0}, "highest_filled_and_lowest_empty_level_from_the_upper_vacuum_eV": {"r²SCAN+rVV10": [-5.22, -4.5], "HSE06+rVV10": [-5.44, -4.35]}}, "deepest_minimum": {"height_A": -0.13, "nearest_neighbours_A": {"Se": [2.48, 2.48, 2.48], "W": [3.14, 3.14, 3.14, 3.14, 3.14, 3.14]}, "guest_hirshfeld_moment_muB": 0.0, "guest_bader_charge_e": 0.71, "largest_move_of_a_sheet_atom_A": 2.88, "cell_moment_muB": {"r²SCAN+rVV10": 0.0, "HSE06+rVV10": 0.0, "rev-vdW-DF2": 0.0, "RPBE": 0.0}, "highest_filled_and_lowest_empty_level_from_the_upper_vacuum_eV": {"r²SCAN+rVV10": [-5.39, -4.42], "HSE06+rVV10": [-5.63, -4.29]}}, "top_of_the_path": {"height_A": -0.7, "nearest_neighbours_A": {"Se": [2.44, 2.5, 2.55], "W": [2.55, 2.86, 3.01]}, "guest_hirshfeld_moment_muB": 0.39, "guest_bader_charge_e": 0.68, "largest_move_of_a_sheet_atom_A": 0.82, "cell_moment_muB": {"r²SCAN+rVV10": 0.0, "HSE06+rVV10": 0.0, "rev-vdW-DF2": 0.0, "RPBE": 0.0}, "highest_filled_and_lowest_empty_level_from_the_upper_vacuum_eV": {"r²SCAN+rVV10": [-5.18, -4.86], "HSE06+rVV10": [-5.4, -4.78]}, "energy_of_bending_the_sheet_alone_eV": 1.55}, "path": {"about": "From above to below, in r²SCAN+rVV10, without the finer mesh. Energies count from the landing from above, and the images' include the smearing's entropy.", "steps": [{"minimum_eV": 0.0, "height_A": 0.25, "nearest_neighbours_A": {"Se": [2.5, 2.5, 2.54, 2.61], "W": [2.64, 2.64]}}, {"hop": "climbed", "top_eV": 0.98, "images_height_A": [0.25, 0.03, -0.15, -0.7, -0.77], "images_eV": [0.0, 0.09, -0.23, 0.98, 0.73], "images_cell_moment_muB": [0.0, 0.0, 0.0, 0.0, 0.0], "its_dips_relaxed": [{"minimum_eV": -0.24, "height_A": -0.12, "nearest_neighbours_A": {"Se": [2.48, 2.48, 2.48], "W": [3.01, 3.01, 3.18, 3.18, 3.22, 3.22]}}]}, {"minimum_eV": 0.73, "height_A": -0.77, "nearest_neighbours_A": {"Se": [2.5, 2.51, 2.57, 2.69], "W": [2.57, 2.74, 3.21]}}], "crosses_this_far_from_the_axis_A": 0.4}, "structures": {"about": "Cartesian positions in Å, from r²SCAN+rVV10, of the guest and of 24 of the sheet's atoms about its way.", "cell": [[14.846, 8.572, 0.0], [-14.846, 8.572, 0.0], [0.0, 0.0, 17.0]], "empty": ["W 3.30 0.01 -0.01", "Se 4.90 -0.91 1.67", "Se 4.91 -0.97 -1.68", "Se -3.05 1.76 1.53", "Se -3.29 1.90 -1.81", "Se 1.18 -0.68 0.91", "W -1.62 2.91 -0.21", "Se 0.07 1.68 -1.38", "Se -1.61 4.69 1.58", "Se -1.66 4.81 -1.79", "W 1.68 2.93 -0.11", "Se 3.20 1.92 1.63", "Se 3.30 1.84 -1.72", "Se 1.62 4.75 1.62", "Se 1.69 4.78 -1.76", "W -1.69 -2.92 -0.11", "Se -0.06 -3.73 1.63", "Se 0.05 -3.77 -1.72", "W 1.64 -2.86 -0.01", "Se 3.24 -3.79 1.67", "Se 3.29 -3.77 -1.68", "Se -3.30 -3.78 1.62", "W -3.34 -0.05 -0.21", "Se -1.42 -0.90 -1.38"], "landing_from_above": ["Mo -0.81 0.47 0.15", "W 3.30 0.04 0.03", "Se 4.89 -0.90 1.71", "Se 4.90 -0.96 -1.64", "Se -2.74 1.58 1.52", "Se -3.27 1.89 -1.77", "Se 1.23 -0.71 1.09", "W -1.52 2.99 -0.22", "Se 0.05 1.81 -1.77", "Se -1.59 4.72 1.58", "Se -1.65 4.86 -1.86", "W 1.59 2.86 -0.12", "Se 3.17 1.95 1.65", "Se 3.26 1.84 -1.71", "Se 1.58 4.72 1.59", "Se 1.68 4.76 -1.74", "W -1.68 -2.81 -0.12", "Se -0.11 -3.72 1.65", "Se 0.04 -3.74 -1.71", "W 1.61 -2.88 0.03", "Se 3.22 -3.79 1.71", "Se 3.28 -3.76 -1.64", "Se -3.29 -3.73 1.59", "W -3.35 -0.18 -0.22", "Se -1.55 -0.95 -1.77"], "landing_from_below": ["Mo 0.96 0.31 -0.68", "W 3.36 -0.17 0.11", "Se 4.99 -0.98 1.83", "Se 4.94 -1.02 -1.62", "Se -3.04 1.81 1.51", "Se -3.31 1.93 -1.81", "Se 1.39 -0.76 1.55", "W -1.56 2.88 -0.26", "Se -0.04 2.11 -2.09", "Se -1.58 4.66 1.53", "Se -1.70 4.83 -1.81", "W 1.49 2.96 -0.21", "Se 3.10 1.92 1.55", "Se 3.07 1.62 -1.72", "Se 1.57 4.71 1.57", "Se 1.67 4.83 -1.83", "W -1.65 -2.92 -0.11", "Se -0.04 -3.71 1.64", "Se 0.10 -3.73 -1.71", "W 1.65 -2.75 0.03", "Se 3.23 -3.79 1.69", "Se 3.30 -3.72 -1.62", "Se -3.29 -3.77 1.61", "W -3.28 0.00 -0.20", "Se -1.27 -0.83 -1.28"], "deepest_minimum": ["Mo 0.00 0.00 -0.28", "W 3.14 -0.08 -0.14", "Se 4.79 -0.94 1.62", "Se 4.94 -0.94 -1.69", "Se -3.00 1.73 1.59", "Se -3.27 1.89 -1.72", "Se 1.61 -0.93 -1.92", "W -1.50 2.75 -0.14", "Se 0.00 1.86 -1.92", "Se -1.58 4.61 1.62", "Se -1.66 4.75 -1.69", "W 1.50 2.75 -0.14", "Se 3.00 1.73 1.59", "Se 3.27 1.89 -1.72", "Se 1.58 4.61 1.62", "Se 1.66 4.75 -1.69", "W -1.63 -2.68 -0.14", "Se 0.00 -3.47 1.59", "Se 0.00 -3.78 -1.72", "W 1.63 -2.68 -0.14", "Se 3.20 -3.68 1.62", "Se 3.28 -3.81 -1.69", "Se -3.20 -3.68 1.62", "W -3.14 -0.08 -0.14", "Se -1.61 -0.93 -1.92"], "top_of_the_path": ["Mo 0.74 -0.03 -0.54", "W 3.23 -0.01 0.05", "Se 4.93 -0.93 1.72", "Se 4.88 -0.95 -1.62", "Se -3.03 1.78 1.49", "Se -3.28 1.92 -1.81", "Se 1.43 -0.78 1.69", "W -1.51 2.81 -0.24", "Se 0.07 1.88 -1.99", "Se -1.58 4.62 1.53", "Se -1.66 4.76 -1.80", "W 1.55 2.84 -0.17", "Se 3.19 1.95 1.61", "Se 3.28 1.85 -1.70", "Se 1.59 4.68 1.56", "Se 1.68 4.76 -1.78", "W -1.70 -2.91 -0.12", "Se -0.07 -3.71 1.64", "Se 0.05 -3.74 -1.71", "W 1.58 -2.71 0.03", "Se 3.22 -3.76 1.68", "Se 3.24 -3.70 -1.62", "Se -3.30 -3.76 1.62", "W -3.32 -0.03 -0.22", "Se -1.44 -0.93 -1.49"]}, "run_times": ["relaxation with r²SCAN+rVV10 in our DFT code (3 atoms): 8 s on 8 vCPUs (AMD EPYC).", "starting structures, relaxed by the learned potential PET-MAD-S 1.6 (77 atoms): 71 s on 4 vCPUs (AMD EPYC).", "r²SCAN+rVV10 relaxations in our DFT code, with searches for lower electronic states, 36 runs (77 to 78 atoms): 154 to 2,331 s each on 16 vCPUs (AMD EPYC, Intel Xeon).", "a search for resting places and paths, by the learned potential PET-MAD-S 1.6 (78 atoms): 218 s on 8 vCPUs (AMD EPYC).", "r²SCAN+rVV10 climbing elastic band in our DFT code, with a search for lower electronic states at its top, 5 runs (78 atoms): 869 to 4,557 s each on 16 vCPUs (AMD EPYC, Intel Xeon).", "single points in our DFT code, with searches for lower electronic states, by r²SCAN+rVV10, rev-vdW-DF2, RPBE, 7 runs (1 to 78 atoms): 29 to 1,549 s each on 16 vCPUs (AMD EPYC, AMD EPYC 9755, Intel Xeon).", "HSE06+rVV10 single point in our DFT code, started from r²SCAN+rVV10's, with searches for lower electronic states, 6 runs (1 to 78 atoms): 16 to 89 s each on one H200.", "single points in our DFT code, with searches for lower electronic states, by r²SCAN+rVV10 (77 atoms): 662 s on 16 vCPUs (AMD EPYC).", "r²SCAN+rVV10 relaxation of the solid metal in our DFT code (1 atoms): 9 s on 8 vCPUs (AMD EPYC)."]}